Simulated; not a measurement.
{"formula": "Na2Ga2GeS6", "space_group": "Fdd2", "property": "relaxed structure and ground state", "method": {"name": "PBE+D3", "program": "dft", "in_general": "The crystal is relaxed with density functional theory in a plane-wave PAW code, using PBE+D3, with spin. That is PBE, a GGA functional, with the D3(BJ) correction for dispersion forces. DFT starts from a learned potential's guess (PET-MAD or PET-OMat) where that lies near the starting structure, and from the starting structure too where the guess goes far. A few collinear magnetic orders are tried wherever a moment survives, and the relaxation keeps the starting symmetry unless such an order lowers it. All this is at 0 K, for perfectly ordered crystals, without zero-point energy, spin–orbit coupling or a Hubbard U."}, "values": {"volume_Å3_per_atom": 23.04, "density_g_per_cm3": 2.95, "formation_energy_eV_per_atom": -0.854, "band_gap_eV": 2.69, "least_direct_gap_eV": 2.69, "magnetic_order": "none"}, "structure": {"cell": {"a": 12.59, "b": 22.428, "c": 7.18}, "sites": [["Na", "16b", 0.0826, 0.2041, 0], ["Ga", "16b", 0.1102, 0.1165, 0.5394], ["Ge", "8a", 0, 0, 0.2467], ["S", "16b", 0.0469, 0.4226, 0.5717], ["S", "16b", 0.0624, 0.3591, 0.0765], ["S", "16b", 0.1097, 0.2716, 0.675]], "relaxed_in": "PBE+D3", "starting_structure": "a measured one from the Crystallography Open Database", "before_relaxation": {"space_group": "Fdd2", "cell": {"a": 12.405, "b": 22.73, "c": 7.274}, "sites": [["Na", "16b", 0.0814, 0.2052, 0], ["Ga", "16b", 0.1151, 0.1153, 0.5307], ["Ge", "8a", 0, 0, 0.259], ["S", "16b", 0.0478, 0.4241, 0.5792], ["S", "16b", 0.0608, 0.3635, 0.0667], ["S", "16b", 0.1069, 0.2725, 0.6837]]}}, "measured": ["Measured at an unlisted temperature: a = 12.405 Å, b = 22.730 Å and c = 7.274 Å (Yohannan and Vidyasagar, Journal of Solid State Chemistry, 2016; COD 1561497). The relaxed volume is 1.1% smaller. In the measured cell, the relaxed fractional coordinates put every atom within 0.13 Å of its measured place."], "notes_on_the_results": {"notes": ["Relaxed Na₂Ga₂GeS₆: space group Fdd2, 22 atoms in the primitive cell, 23.04 Å³ per atom, 2.95 g/cm³", "Neighbours: Na has 6 S (4 at 2.78 to 2.85 and 2 at 3.32 to 3.53 Å) [1 more S at 3.82 Å]. Ga has 4 S at 2.26 to 2.32 Å [GaS₄ tetrahedron, angles 100 to 116°]. Ge has 4 S (2 at 2.22 and 2 at 2.23 Å) [GeS₄ tetrahedron]. S1 has 1 Ge at 2.22 Å, 1 Ga at 2.32 Å (Ge–S–Ga 100°) and 2 Na at 2.85 and 3.32 Å. S2 has 2 Ga at 2.26 and 2.29 Å (107° apart) and 2 Na at 2.80 and 3.53 Å. S3 has 1 Ge at 2.23 Å, 1 Ga at 2.31 Å (Ge–S–Ga 106°) and 2 Na at 2.78 and 2.80 Å. The shortest Ga–Ge distance is 3.49 Å, Ga–Ga 3.64 Å and Na–Ga 3.83 Å.", "Formation energy: −0.854 eV per atom, from bcc Na (space group Im-3m), α-Ga (space group Cmce), Ge (space group Fd-3m) and orthorhombic S₈ (space group Fddd).", "Magnetism: no moments survive from a start with parallel spins.", "Band gap (PBE+D3): 2.69 eV, direct, at Γ."]}, "run_times": {"this_calculation": ["PBE+D3 single point, 2 runs (22 atoms): 15 s (81 k-points) and 19 s (21 k-points, spin-polarised) on 4 vCPUs (AMD EPYC).", "PBE+D3 relaxation (22 atoms, 21 k-points, 7 steps): 24 s on 4 vCPUs (AMD EPYC).", "PBE+D3 single point with band energies, 2 runs (22 atoms, 20 k-points): 12 s (bands at 4 k-points) and 18 s (bands at 27 k-points) on 4 vCPUs (AMD EPYC).", "s-dftd3, D3 dispersion energies at several volumes (22 atoms): 1 s on 4 vCPUs (Intel Xeon).", "Together these used 5.9 vCPU-minutes."]}}